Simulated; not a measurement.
{"formula": "BaGa2AlGe", "space_group": "Imm2", "property": "relaxed structure and formation energy", "method": {"name": "r²SCAN", "program": "dft", "known_error": "On alloys and other crystals with few anions or none in our tests, it missed measured formation enthalpies by 0.05 eV per atom and volumes by 1.5% on average. Its competing phases and elements may have used any of our builds. Put on one zero, their energies agreed within 0.13 meV per atom in nine of ten, but about one magnetic run in fifty ended in another state."}, "notes": ["A learned potential took the relaxation's first steps, and DFT finished it. No distortion of lower symmetry was looked for, except any that an order of spins or orbitals brings, so the crystal may be unstable against one.", "The hull is built from a list of measured and predicted phases of these elements, in the same method. Most of those were relaxed by a learned potential and then loosely by DFT, which in a few left the potential's cell as it was.", "The states at the Fermi level are averaged over about 0.1 eV.", "A label such as Ga1 counts that element's sites, in the structure's order.", "Our list of phases has no other structure of this formula, so none was compared."], "structure": {"cell": {"a": 4.572, "b": 4.726, "c": 10.524}, "sites": [["Ba", "2a", 0, 0, 0], ["Ga", "2a", 0, 0, 0.3694], ["Ga", "2b", 0, 0.5, 0.7467], ["Al", "2b", 0, 0.5, 0.249], ["Ge", "2a", 0, 0, 0.6206]], "relaxed_in": "r²SCAN", "before_relaxation": {"source": "a calculated one from the Alexandria database", "space_group": "Imm2", "cell": {"a": 4.606, "b": 4.741, "c": 10.685}, "sites": [["Ba", "2a", 0, 0, 0], ["Ga", "2a", 0, 0, 0.3705], ["Ga", "2b", 0, 0.5, 0.7481], ["Al", "2b", 0, 0.5, 0.25], ["Ge", "2a", 0, 0, 0.6202]]}}, "values": {"formation_energy_eV_per_atom": -0.417, "energy_above_hull_meV_per_atom": 84, "cohesive_energy_eV_per_atom": 3.45, "band_gap_eV": 0.0, "states_at_fermi_level_per_eV_per_atom": 0.26, "unenhanced_sommerfeld_coefficient_mJ_per_K2_per_mol_of_atoms": 0.61, "density_g_per_cm3": 5.5, "volume_Å3_per_atom": 22.74, "magnetic_order": "none", "dimensions_of_bonding": 3, "is_polar": true, "nearest_neighbours_Å": {"Ga–Ga": 2.63, "Ga–Ge": 2.64, "Al–Ge": 2.66, "Ba–Ga": 3.46}, "neighbours": {"Ba": "8 Ga (2 at 3.46 and 6 at 3.56 Å), 4 Al (2 at 3.49 and 2 at 3.53 Å) and 4 Ge at 3.52 Å [1 more Ge at 3.99 Å]", "Ga1": "2 Ga at 2.63 Å, 1 Ge at 2.64 Å, 2 Al at 2.68 Å and 4 Ba at 3.56 Å", "Ga2": "2 Ga at 2.63 Å, 2 Ge at 2.71 Å, 4 Al at 3.29 Å and 4 Ba (2 at 3.46 and 2 at 3.56 Å)", "Al": "2 Ge at 2.66 Å, 2 Ga at 2.68 Å and 4 Ba (2 at 3.49 and 2 at 3.53 Å) [4 more Ga at 3.29 Å]", "Ge": "3 Ga (1 at 2.64 and 2 at 2.71 Å), 2 Al at 2.66 Å and 4 Ba at 3.52 Å [1 more Ba at 3.99 Å]"}, "lowest_mixture_of_other_formulas": [{"formula": "BaGa4", "space_group": "I4/mmm", "share_of_atoms": 0.5, "formation_energy_eV_per_atom": -0.509, "structure_is_from": "the Materials Project"}, {"formula": "BaAl2Ge2", "space_group": "Pnma", "share_of_atoms": 0.5, "formation_energy_eV_per_atom": -0.495, "structure_is_from": "the Materials Project"}], "energy_above_that_mixture_meV_per_atom": 84}, "notes_on_the_results": {"notes": ["The formation energy is relative to bcc Ba, α-Ga, fcc Al and diamond Ge.", "No moments survive from a start with parallel spins."]}, "run_times": {"relaxation_and_ground_state": ["The learned potential PET-MAD, first guess at the structure, which DFT may not use (5 atoms): 10 s on 4 vCPUs (AMD EPYC).", "r²SCAN single point, 4 runs (5 atoms): from 7 s (288 k-points, light settings) to 14 s (864 k-points) on 4 vCPUs (AMD EPYC), summing to 39 s.", "r²SCAN relaxation (5 atoms, 320 k-points, 8 steps): 21 s on 4 vCPUs (AMD EPYC).", "r²SCAN single point with band energies (5 atoms, 432 k-points, bands at 326 k-points): 35 s on 4 vCPUs (AMD EPYC).", "Together these used 7.0 vCPU-minutes."]}}